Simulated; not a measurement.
{"formula": "Cu2InAlS4", "space_group": "I-42m", "property": "Seebeck coefficient against doping and temperature", "of": {"carriers": "holes"}, "method": {"name": "Boltzmann equation at a constant relaxation time, on HSE06's bands with spin–orbit coupling, as our own script fitted them to its levels and r²SCAN's", "program": "The DFT code and BoltzTraP2 26.3.1", "known_error": "In our tests on 16 doped crystals with gaps under 1 eV in r²SCAN, it missed 66 measured coefficients by 20 μV/K in the median, and nine in ten by under 70."}, "notes": ["BoltzTraP2 interpolated the bands from 164 k-points that symmetry leaves distinct, and misses further points near the edges by about 2 meV.", "Each mass is that of one parabolic band with as many holes and the same conductivity or Seebeck coefficient.", "The values without an axis are for grains of all orientations side by side.", "While one sign of carrier conducts, the coefficient depends on how the relaxation time changes with energy, and not on its length. The second set of values has scattering in proportion to the density of states, which in doped crystals missed measurements by more, nearly always falling short, and sometimes had the wrong sign.", "Doping only moves the Fermi level in the static crystal's bands, which is crude at 10²¹ per cm³. Phonon drag and polarons are left out, and whether the crystal can be so doped or so heated isn't calculated.", "The remaining notes are on the crystal's structure and ground state.", "r²SCAN puts Cu's and Ag's filled d levels too high, so such a compound's gap is typically 0.6 to 1.1 eV too narrow, and can close."], "caution": "Some of these results are doubtful; see the notes after them.", "values": {"net_doping_per_cm3": [1e+18, 1e+19, 1e+20, 1e+21], "seebeck_coefficient_microvolt_per_K": {"300 K": [570, 374, 195, 79], "600 K": [694, 497, 305, 144], "900 K": [765, 566, 371, 191]}, "seebeck_coefficient_with_scattering_by_density_of_states_microvolt_per_K": {"300 K": [472, 280, 118, 40], "600 K": [598, 401, 214, 75], "900 K": [670, 472, 279, 113]}, "seebeck_coefficient_by_axis_microvolt_per_K": {"a": {"300 K": [571, 375, 195, 78], "600 K": [694, 497, 305, 146], "900 K": [768, 570, 374, 196]}, "c": {"300 K": [569, 373, 196, 82], "600 K": [694, 497, 304, 139], "900 K": [757, 558, 362, 179]}}, "conductivity_over_relaxation_time_1e18_per_ohm_m_s": {"300 K": [0.029, 0.29, 2.8, 25], "600 K": [0.026, 0.26, 2.6, 24], "900 K": [0.024, 0.24, 2.3, 22]}, "conductivity_over_relaxation_time_by_axis_1e18_per_ohm_m_s": {"a": {"300 K": [0.031, 0.31, 3.0, 26], "600 K": [0.028, 0.28, 2.8, 25], "900 K": [0.026, 0.25, 2.5, 24]}, "c": {"300 K": [0.025, 0.24, 2.3, 22], "600 K": [0.022, 0.22, 2.2, 20], "900 K": [0.02, 0.2, 1.9, 18]}}, "undoped_seebeck_coefficient_microvolt_per_K": {"900 K": -612}, "undoped_seebeck_coefficient_with_scattering_by_density_of_states_microvolt_per_K": {"900 K": -968}, "undoped_seebeck_coefficient_by_axis_microvolt_per_K": {"a": {"900 K": -616}, "c": {"900 K": -602}}, "undoped_conductivity_over_relaxation_time_1e18_per_ohm_m_s": {"900 K": 0.00012}, "undoped_conductivity_over_relaxation_time_by_axis_1e18_per_ohm_m_s": {"a": {"900 K": 0.00013}, "c": {"900 K": 0.0001}}, "undoped_carriers_of_each_sign_per_cm3": {"900 K": 990000000000000.0}, "fermi_level_below_the_valence_band_top_eV": {"300 K": [-0.09, -0.03, 0.04, 0.17], "600 K": [-0.27, -0.15, -0.02, 0.15], "900 K": [-0.47, -0.29, -0.1, 0.11]}, "conductivity_mass_in_electron_masses": {"300 K": [0.97, 0.97, 1.0, 1.1], "600 K": [1.1, 1.1, 1.1, 1.2], "900 K": [1.2, 1.2, 1.2, 1.3]}, "seebeck_mass_in_electron_masses": {"300 K": [1.8, 1.8, 2.0, 2.7], "600 K": [2.4, 2.4, 2.5, 2.9], "900 K": [2.7, 2.7, 2.8, 3.0]}, "highest_power_factor_over_relaxation_time_1e10_W_per_m_K2_s": {"300 K": 15, "600 K": 49, "900 K": 80}, "doping_at_that_power_factor_per_cm3": {"300 K": 1e+21, "600 K": 1e+21, "900 K": 1e+21}, "seebeck_coefficient_at_that_power_factor_microvolt_per_K": {"300 K": 79, "600 K": 144, "900 K": 191}, "with_a_coefficient_of_at_least_100_microvolt_per_K": {"highest_power_factor_over_relaxation_time_1e10_W_per_m_K2_s": {"300 K": 15}, "doping_at_that_power_factor_per_cm3": {"300 K": 6e+20}, "seebeck_coefficient_at_that_power_factor_microvolt_per_K": {"300 K": 100}}, "gap_of_these_bands_eV": 1.75}, "structure": {"cell": {"a": 5.416, "c": 10.739}, "sites": [["Cu", "4d", 0, 0.5, 0.25], ["In", "2a", 0, 0, 0], ["Al", "2b", 0, 0, 0.5], ["S", "8i", 0.2325, 0.2325, 0.3689]], "relaxed_in": "r²SCAN", "starting_structure": "a calculated one from the Alexandria database"}, "ground_state": {"method": "r²SCAN", "program": "dft", "energy_above_hull_meV_per_atom": 4, "magnetic_order": "none"}, "notes_on_the_results": {"notes": ["The bands are r²SCAN's, corrected by a fit to HSE06's own levels at 50 k-points. Near the edges the fit misses a point that is left out of it by about 3 meV, on average.", "The bands have a gap of 1.75 eV, against a gap of 0.87 eV in r²SCAN with spin–orbit coupling.", "Within 0.3 eV of their top, the valence bands have maxima at Γ (one valley), at Γ (one valley, 0.03 eV lower) and at Γ (one valley, 0.17 eV lower).", "The undoped values hang on the gap, and the coefficient above all on the assumption that electrons and holes have the same relaxation time. At 900 K they hold only for a perfect crystal, since a real one's defects can outnumber so few carriers. At 900 K the coefficient can be tens of μV/K off, since the sums count no state over 18 kT from the Fermi level. At 300 and 600 K the gap is too wide for the sums to give them.", "The highest power factor is sought among the dopings of 10¹⁷ to 10²¹ per cm³ that give the coefficient the carriers' own sign, and leave the Fermi level within 0.5 eV of the gap. At 300, 600 and 900 K it is still rising at one of those limits. At 300 K its coefficient is under 100 μV/K in size, so the carriers' own conduction of heat would leave a poor thermoelectric."]}, "run_times": {"this_property": ["r²SCAN+SOC single point with band energies, 4 runs (8 atoms, 147 k-points): from 12 s (bands at 34 k-points) to 24 s (bands at 87 k-points) on 16 vCPUs (AMD EPYC), summing to 63 s.", "r²SCAN+SOC single point with band energies, 3 runs (8 atoms, 147 k-points): from 24 s (bands at 3 k-points) to 27 s (bands at 8 k-points) on 4 vCPUs (AMD EPYC), summing to 76 s.", "Gaussian-process model of a hybrid's correction to the bands, 3 runs: 1 s each on 4 vCPUs (AMD EPYC), summing to 3 s.", "HSE06+SOC single point with band energies, 2 runs (8 atoms, 32 k-points, light settings): 2.3 min (bands at 19 k-points) and 3.0 min (bands at 23 k-points) on 16 vCPUs (AMD EPYC).", "BoltzTraP2, band interpolation and Boltzmann transport (8 atoms, 10 bands, 164 irreducible k-points): 4 s on 4 vCPUs (AMD EPYC).", "BoltzTraP2, band interpolation and search for valleys (8 atoms, 10 bands, 164 irreducible k-points): 2 s on 4 vCPUs (AMD EPYC).", "Together these used 1.8 vCPU-hours."]}}